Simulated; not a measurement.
{"formula": "PdCu2Au", "space_group": "I4/mmm", "property": "orbital make-up of the electronic states", "method": {"name": "r²SCAN, with Löwdin's projections of the states", "program": "our DFT code", "known_error": "In our tests on 61 crystals, our DFT code and VASP agreed within 0.05 eV on a centre and 1 point on a share nine times in ten, but another choice of orbitals often changes a share by 10 to 60% of itself, and typically moves a centre by 0.1 eV, or by 0.3 for an early metal's d and 0.7 for a metal's p."}, "notes": ["Our DFT code projects the states on free atoms' orbitals, made orthogonal by Löwdin's method, and our own script averages over energy, so counts and shares are approximate.", "A shell's centre is the mean energy of the middle 80% of its filled states, over all its element's atoms, and its marks are the means around their 10% and 90% points. Its count includes its share of the bonds, so a formally empty shell has one too.", "Energies are from the Fermi level, and states are counted down to −12 eV. A shell may have gaps between its marks, so its centre is a mean and needn't be a level. Weight in a distant band can pull a mark far out, and the centre too.", "Densities of states are of both spins, and are converged to about 5%, except beside narrow peaks and in dips. Those at the Fermi level are averaged over about 0.1 eV, so beside a steep edge they take in its tail.", "These states are calculated without spin–orbit coupling, which would split Au 5d."], "caution": "Some of these results are doubtful; see the notes after them.", "values": {"filled_shells": {"Pd 4d": {"electrons_per_atom": 9.5, "centre_eV": -2.67, "lower_mark_eV": -5.2, "upper_mark_eV": -1.0}, "Cu 3d": {"electrons_per_atom": 9.8, "centre_eV": -2.29, "lower_mark_eV": -4.1, "upper_mark_eV": -1.2}, "Au 5d": {"electrons_per_atom": 9.7, "centre_eV": -4.75, "lower_mark_eV": -5.9, "upper_mark_eV": -1.9}}, "states_at_the_fermi_level_per_eV_per_atom": 0.25, "mean_states_per_eV_per_atom_in_ranges_from_the_fermi_level": {"−1.5 to 0 eV": 1.25, "−0.3 to 0 eV": 0.27, "0 to 0.3 eV": 0.24, "0 to 1.5 eV": 0.25}, "shares_at_the_fermi_level_percent": {"Cu 3d": 23, "Pd 4d": 19, "Au 5d": 5, "the rest": 53}, "states_at_the_fermi_level_per_eV_per_atom_of_its_element": {"Pd 4d": 0.19, "Cu 3d": 0.12, "Au 5d": 0.052}}, "structure": {"cell": {"a": 4.001, "c": 6.909}, "sites": [["Pd", "2a", 0, 0, 0], ["Cu", "4d", 0, 0.5, 0.25], ["Au", "2b", 0, 0, 0.5]], "relaxed_in": "r²SCAN", "starting_structure": "a calculated one from the Open Quantum Materials Database"}, "ground_state": {"method": "r²SCAN", "program": "our DFT code", "energy_above_hull_meV_per_atom": 0, "magnetic_order": "none"}, "notes_on_the_results": {"notes": ["Within 1.5 eV of the Fermi level the density of states, per eV and atom and averaged over about 0.1 eV, is highest (3.12) at the lower end of that range. Within 1.5 eV of the Fermi level it is lowest (0.22) at +0.50 eV.", "The rest of the states lies in shells that aren't named, such as most elements' outer s, or in no orbital, as between the atoms. At the Fermi level it is so large that the named shells are a poor description. Most metals' empty p shells aren't projected on, so their neighbours' counts and shares take in part of that weight."]}, "run_times": {"this_property": ["Our DFT code, r²SCAN single point with density of states (4 atoms, 10×10×10 k-mesh, 19×19×19 k-mesh for the density of states): 28 s on 4 vCPUs (AMD EPYC)."]}}